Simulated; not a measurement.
{"film": "amorphous SiO₂ with one OH group to six Si", "guest": "Mg", "charge": "+2", "method": "Plane-wave PAW DFT in our DFT code, at Γ, in fixed periodic cells with one added atom of the guest. Many starts were proposed by a learned potential, and r²SCAN found every structure here, with a cutoff of 330 eV, coarse grids and a held total spin. Energies are single points at those structures, with a free spin and the program's search for lower electronic states, in r²SCAN, r²SCAN+rVV10 and PBEsol at 570 eV, and in HSE06 and DD-PBE0 at 510 eV. (The cutoffs are smooth, and the program's warnings quote their upper ends, 10% higher.) Another method may prefer another site, spin or path than r²SCAN's. DD-PBE0 is PBE0 with 1/ε∞ of exact exchange, here 0.47. A full shell with a wide gap was tested for a magnetic state only in r²SCAN. There is no spin–orbit coupling, and no thermal or zero-point term. A cell's highest filled and lowest empty Kohn–Sham levels are given where they lie at the guest, shifted for its images, which can put them outside the gap.", "cells": "The film is modelled by 5 periodic cells, with no surface, which were chosen from 12 for a low energy and a wide gap. Each was built from chosen groups, with no dangling bond, by Wooten, Winer and Weaire's bond switching on our own rough springs, at a chosen 2.15 g/cm³, so its chemistry is assumed, and a deposited film has more defects. The learned potential PET-MAD-S 1.6 then relaxed each, with or without a brief anneal, and kept whichever of 60 or more local disturbances lowered it, and r²SCAN+rVV10 relaxed it to zero stress. This record uses 3 of them.", "check_against_measurements": "This film and charge haven't been checked. In the method's main check, which it missed, singly charged ions' barriers in SiO₂ and As₂Se₃ were about a quarter too low. Six looser comparisons were from 56% too low to 31% too high, and four disputed or doubtful measurements were missed by factors of 2 to 9.", "known_errors": "Cells' barriers scatter by a median 21% of their mean. A missed chain leaves a barrier too high, and a missed site too low. Searched twice as hard from another seed, 11 barriers under 2.8 eV moved by a mean of 7% (37% at worst). Higher ones are usually too high: 11 moved by a mean of 12% (39% at worst), mostly downwards. The RPA, at r²SCAN's structures, differed from 113 full shells' barriers by a mean of 4%, and VASP's r²SCAN from 14 barriers by 1%. In cells four times as large, 9 barriers at charge +1 moved by a mean of 1.4%, and 3 other saddles weren't found again. Real films have rarer and deeper traps, and other defects, than a few small cells do.", "film_alone": {"atoms_in_a_cell": {"Si": 36, "O": 75, "H": 6}, "density_g_per_cm3": 2.2, "r²SCAN_permittivity_at_Γ_as_a_median_of_three_cells": {"static": 3.94, "optical": 2.13}, "gap_at_Γ_eV": {"r²SCAN": 6.36, "r²SCAN+rVV10": 6.23, "PBEsol": 5.64, "HSE06": 7.5, "DD-PBE0": 10.59}}, "definitions": "A cell's barrier is the highest top on the lowest chain of hops found that takes the guest from its lowest site to a site at least 10 Å away, and counts from the lowest site. The search, in r²SCAN, pulled the guest from the low sites in many directions, ran elastic bands between some of them, converged the saddles that mattered, and relaxed to both sides of each. The other methods were run only at the first site and r²SCAN's one or two highest tops, so they can miss their own highest. It's that atom's own barrier, with no field and no other defect. The charge is the whole cell's, and the barrier has no correction for its images. The film's strain energy is that of its atoms as they stand, with the guest taken away, over the untouched film. Its lasting change compares the last site with the first, each emptied and relaxed. Two of the film's atoms count as bonded up to 0.33 Å over their covalent radii's sum, unless both are Si, Ge, B or P and they share two or more N, O or C neighbours. A bond is listed as broken or made only if their distance also changes by over 0.5 Å, and a metal's contacts with metals, Si or Ge aren't listed.", "this_charge's_mean_energy_over_the_stablest_at_mid-gap_eV": {"r²SCAN": 0.63, "HSE06": 0.0}, "mean_barrier_eV": {"r²SCAN": 1.7, "r²SCAN+rVV10": 1.71, "PBEsol": 1.59, "HSE06": 1.68, "DD-PBE0": 1.92}, "methods_spread_percent_of_r²SCAN's": 19, "methods_agree_on_the_cells'_order": false, "rates": {"about": "log₁₀ of the rate a second of such a move, from each method's mean barrier, with an assumed prefactor of 10¹³ a second, no field, and the film and the charge unchanged. An error of 0.2 eV is 1.5 powers of ten at 400 °C.", "100 °C": {"r²SCAN": -10.0, "r²SCAN+rVV10": -10.1, "PBEsol": -8.5, "HSE06": -9.7, "DD-PBE0": -12.9, "r²SCAN's_slowest_and_fastest_cells": [-12.7, -5.2]}, "400 °C": {"r²SCAN": 0.3, "r²SCAN+rVV10": 0.2, "PBEsol": 1.1, "HSE06": 0.4, "DD-PBE0": -1.4, "r²SCAN's_slowest_and_fastest_cells": [-1.2, 2.9]}}, "by_cell": {"cell 1": {"search": "292 pulls and 15 bands met 123 sites and 39 converged saddles, in 13,404 force calls, of which the last 3,661 gained little or nothing.", "barrier_eV": {"r²SCAN": 1.83, "r²SCAN+rVV10": 1.83, "PBEsol": 1.79, "HSE06": 1.84, "DD-PBE0": 2.01}, "r²SCAN": {"lowest_site": {"film's_bonds_changed": "none", "neighbours_Å": "O 1.99, O 2.05, O 2.08, O 2.10, O 2.13", "guest's_Bader_charge_e": 1.79, "cell's_moment_μB": 0, "film's_strain_energy_eV": 2.19, "atoms_within_3.6_Å_of_the_guest_xyz": "O 1.79 -0.26 0.82; O 0.99 -0.12 -1.80; O -1.03 1.21 1.35; O -0.72 -1.98 0.10; O -1.63 0.96 -0.99; H -1.13 -2.18 -0.76; H 1.79 0.37 -2.02; Si -2.40 1.33 0.44; O 1.52 2.30 0.73; H -1.04 1.53 2.28; O -1.19 -1.09 -2.55; Si 2.37 1.15 1.50; Si 0.39 -1.16 -2.96; Si -2.06 0.28 -2.44; Si 2.80 -1.55 0.42; O -3.21 0.00 0.78; O 2.13 -2.61 -0.56; Si -0.55 -3.34 1.09"}, "highest_top": {"distance_from_the_lowest_site_Å": 8.3, "film's_bonds_changed_since_then": "none", "neighbours_Å": "O 1.99, O 2.02, O 2.03", "guest's_Bader_charge_e": 1.81, "cell's_moment_μB": 0, "lowest_empty_level": {"over_the_film's_valence_edge_eV": 3.54, "share_on_the_guest": 0.43}, "film's_strain_energy_eV": 1.94, "atoms_within_3.6_Å_of_the_guest_xyz": "O -1.57 -0.33 -1.18; O 0.97 1.66 -0.60; O -1.25 -1.17 1.10; Si -2.51 -1.04 -0.02; O -2.18 1.85 0.33; O 0.31 -2.51 -1.51; Si 0.96 1.67 -2.33; O 1.61 0.23 -2.71; O -0.61 1.55 -2.70; Si -1.67 0.32 -2.73; Si 1.10 3.05 0.41; H 0.68 -2.22 -2.35; H -1.91 2.78 0.35; Si -1.05 -2.10 2.52; O 0.91 2.69 1.98; O 0.53 -2.28 2.69"}, "hops": [{"top_eV": 1.32, "top_is": "the highest point of a pull or a band, as no saddle converged", "neighbours_at_the_top_Å": "O 1.97, O 2.00, O 2.03, O 2.06, O 2.37", "next_site_eV": 0.83, "neighbours_there_Å": "O 1.93, O 2.08, O 2.09, O 2.13, O 2.16", "guest_moves_Å": 3.2, "film's_largest_move_Å": 2.1, "lesser_sites_passed": 4}, {"top_eV": 1.08, "neighbours_at_the_top_Å": "O 1.99, O 2.04, O 2.05, O 2.23", "next_site_eV": 0.14, "neighbours_there_Å": "O 1.95, O 2.04, O 2.04, O 2.06, O 2.17", "guest_moves_Å": 2.2, "film's_largest_move_Å": 2.6}, {"top_eV": 1.44, "neighbours_at_the_top_Å": "O 1.95, O 2.00, O 2.01, O 2.48", "next_site_eV": 1.26, "neighbours_there_Å": "O 2.00, O 2.04, O 2.10, O 2.17, O 2.58", "guest_moves_Å": 3.4, "film's_largest_move_Å": 1.9, "lesser_sites_passed": 3}, {"top_eV": 1.83, "neighbours_at_the_top_Å": "O 1.99, O 2.02, O 2.03", "next_site_eV": 1.46, "neighbours_there_Å": "O 2.02, O 2.07, O 2.24, O 2.27, O 2.35", "guest_moves_Å": 2.0, "film's_largest_move_Å": 1.0}, {"top_eV": 1.76, "neighbours_at_the_top_Å": "O 1.93, O 1.98, O 2.00, O 2.60", "next_site_eV": 1.55, "neighbours_there_Å": "O 1.92, O 2.02, O 2.03, O 2.21, O 2.25", "guest_moves_Å": 2.0, "film's_largest_move_Å": 1.8, "lesser_sites_passed": 1}], "film's_bonds_changed_at_the_end": "none", "lasting_change_in_the_film_eV": 0.0}}, "cell 2": {"search": "106 pulls and 2 bands met 73 sites and 13 converged saddles, in 4,751 force calls, of which the last 3,813 gained little or nothing.", "barrier_eV": {"r²SCAN": 1.9, "r²SCAN+rVV10": 1.93, "PBEsol": 1.7, "HSE06": 1.87, "DD-PBE0": 2.15}, "r²SCAN": {"lowest_site": {"film's_bonds_changed": "none", "neighbours_Å": "O 2.09, O 2.11, O 2.12, O 2.13, O 2.17", "guest's_Bader_charge_e": 1.79, "cell's_moment_μB": 0, "film's_strain_energy_eV": 2.11, "atoms_within_3.6_Å_of_the_guest_xyz": "O 0.29 1.27 -1.64; O 0.32 1.80 1.07; O 1.68 -1.16 -0.57; O -2.03 -0.34 -0.56; O -1.06 -1.07 1.56; H -0.42 1.53 -2.23; H 2.46 -1.28 -0.01; Si -2.54 -1.17 0.78; O 0.38 -1.39 -2.63; O 2.45 1.70 -0.43; Si 1.90 1.59 -1.94; Si 1.92 -1.20 -2.25; Si -1.10 2.68 1.36; Si 1.83 2.53 0.81; O -2.15 1.65 2.00; Si -2.80 0.11 -1.99; O -1.61 3.14 -0.09"}, "highest_top": {"distance_from_the_lowest_site_Å": 7.7, "film's_bonds_changed_since_then": "none", "neighbours_Å": "O 2.17, O 2.25, O 2.26, O 2.46, O 2.56, O 2.64", "guest's_Bader_charge_e": 1.82, "cell's_moment_μB": 0, "lowest_empty_level": {"over_the_film's_valence_edge_eV": 3.69, "share_on_the_guest": 0.39}, "film's_strain_energy_eV": 2.52, "atoms_within_3.6_Å_of_the_guest_xyz": "O 1.22 0.36 -1.75; O 2.08 -0.85 0.12; O 0.24 0.99 2.02; O -0.97 2.07 -0.92; O -0.52 -2.46 0.47; O 2.02 1.67 0.25; H 0.13 -2.36 1.20; Si 2.52 0.49 -0.75; H -1.56 2.46 -0.26; Si 1.73 1.81 1.85; O -0.99 -0.27 -2.95; Si 0.42 0.52 -3.19; O 1.68 -2.09 2.23"}, "hops": [{"top_eV": 1.82, "neighbours_at_the_top_Å": "O 1.87, O 1.98, O 2.08, O 2.11, O 2.45", "next_site_eV": 0.53, "neighbours_there_Å": "O 2.01, O 2.06, O 2.07, O 2.09, O 2.28", "guest_moves_Å": 4.3, "film's_largest_move_Å": 1.0}, {"top_eV": 1.38, "neighbours_at_the_top_Å": "O 1.98, O 2.05, O 2.09, O 2.55", "next_site_eV": 0.53, "neighbours_there_Å": "O 2.12, O 2.16, O 2.21, O 2.25, O 2.36, O 2.48", "guest_moves_Å": 3.6, "film's_largest_move_Å": 2.1, "lesser_sites_passed": 2}, {"top_eV": 1.9, "neighbours_at_the_top_Å": "O 2.17, O 2.25, O 2.26, O 2.46, O 2.56, O 2.64", "next_site_eV": 1.49, "neighbours_there_Å": "O 1.96, O 2.07, O 2.13, O 2.16", "guest_moves_Å": 3.7, "film's_largest_move_Å": 0.8}, {"top_eV": 1.69, "neighbours_at_the_top_Å": "O 1.95, O 2.09, O 2.13, O 2.42, O 2.50", "next_site_eV": 1.67, "neighbours_there_Å": "O 1.97, O 2.12, O 2.20, O 2.22", "guest_moves_Å": 1.7, "film's_largest_move_Å": 1.4, "lesser_sites_passed": 1}], "film's_bonds_changed_at_the_end": "none", "lasting_change_in_the_film_eV": 0.07}}, "cell 3": {"search": "222 pulls and 8 bands met 79 sites and 28 converged saddles, in 8,473 force calls, of which the last 3,870 gained little or nothing.", "barrier_eV": {"r²SCAN": 1.35, "r²SCAN+rVV10": 1.36, "PBEsol": 1.27, "HSE06": 1.31, "DD-PBE0": 1.59}, "r²SCAN": {"lowest_site": {"film's_bonds_changed": "none", "neighbours_Å": "O 2.03, O 2.04, O 2.04, O 2.06", "guest's_Bader_charge_e": 1.79, "cell's_moment_μB": 0, "film's_strain_energy_eV": 1.93, "atoms_within_3.6_Å_of_the_guest_xyz": "O 1.74 0.05 1.05; O 0.76 -1.43 -1.25; O -0.35 1.78 -0.94; O -1.21 -1.11 1.25; H 0.16 -2.16 -1.49; H 1.90 0.78 1.67; O 0.58 2.57 1.38; Si 0.49 3.05 -0.17; Si -0.87 -0.94 2.93; Si -1.64 -2.71 0.80; Si 2.93 -1.15 0.97; Si 2.32 -1.36 -1.91; O -0.54 0.58 3.26; Si -1.32 2.01 -2.33; O -1.76 -2.86 -0.80; O -2.59 1.05 -2.08; O 3.27 -1.22 -0.61; O 2.25 -0.02 -2.80"}, "highest_top": {"distance_from_the_lowest_site_Å": 9.6, "film's_bonds_changed_since_then": "none", "neighbours_Å": "O 2.02, O 2.07, O 2.17", "guest's_Bader_charge_e": 1.82, "cell's_moment_μB": 0, "lowest_empty_level": {"over_the_film's_valence_edge_eV": 3.6, "share_on_the_guest": 0.36}, "film's_strain_energy_eV": 2.12, "atoms_within_3.6_Å_of_the_guest_xyz": "O -0.34 1.40 -1.41; O 0.51 -0.65 1.89; O 0.06 -2.17 -0.09; Si 0.37 -2.30 1.53; O -2.58 0.81 -0.82; O 1.74 2.39 -0.35; Si -1.84 1.26 -2.19; Si 0.82 2.60 -1.70"}, "hops": [{"top_eV": 0.95, "neighbours_at_the_top_Å": "O 2.02, O 2.03, O 2.05, O 2.17, O 2.63", "next_site_eV": 0.5, "neighbours_there_Å": "O 2.09, O 2.09, O 2.12, O 2.28, O 2.30, O 2.60", "guest_moves_Å": 4.6, "film's_largest_move_Å": 1.3, "lesser_sites_passed": 3}, {"top_eV": 0.75, "top_is": "the highest point of a pull or a band, as no saddle converged", "neighbours_at_the_top_Å": "O 2.10, O 2.15, O 2.15, O 2.23, O 2.37, O 2.67", "next_site_eV": 0.58, "neighbours_there_Å": "O 1.99, O 2.05, O 2.09, O 2.20", "guest_moves_Å": 0.5, "film's_largest_move_Å": 1.1}, {"top_eV": 1.24, "neighbours_at_the_top_Å": "O 1.94, O 2.00, O 2.05", "next_site_eV": 0.81, "neighbours_there_Å": "O 2.10, O 2.10, O 2.16, O 2.27", "guest_moves_Å": 3.5, "film's_largest_move_Å": 1.9, "lesser_sites_passed": 3}, {"top_eV": 1.35, "neighbours_at_the_top_Å": "O 2.02, O 2.07, O 2.17", "next_site_eV": 0.0, "neighbours_there_Å": "O 2.03, O 2.04, O 2.04, O 2.06", "guest_moves_Å": 3.7, "film's_largest_move_Å": 1.6, "lesser_sites_passed": 1}], "film's_bonds_changed_at_the_end": "none", "lasting_change_in_the_film_eV": 0.0}}}, "run_times": ["further relaxations at one charge, in r²SCAN at the searches' cutoff, in our DFT code, 3 runs (118 atoms): 1,157 to 1,821 s each on 8 vCPUs (AMD EPYC 9755, Intel Xeon).", "a stretch of the search for hops, in r²SCAN at the searches' cutoff, in our DFT code, 6 runs (118 atoms): 590 to 8,051 s each on 16 vCPUs (AMD EPYC, AMD EPYC 9755, Intel Xeon, Intel Xeon 6975P-C).", "bands that could complete a lower chain, in r²SCAN at the searches' cutoff, in our DFT code, 2 runs (118 atoms): 22 to 47 s each on one H100.", "a stretch of the search for hops, in r²SCAN at the searches' cutoff, in our DFT code (118 atoms): 381 s on one H100.", "single points in r²SCAN, with the search for lower states, in our DFT code, 11 runs (117 to 118 atoms): 67 to 563 s each on 8 vCPUs (AMD EPYC, AMD EPYC 9755, Intel Xeon).", "single points in r²SCAN, then r²SCAN+rVV10, then PBEsol, with the search for lower states, in our DFT code, 9 runs (118 atoms): 57 to 240 s each on 8 vCPUs (AMD EPYC, AMD EPYC 9755, Intel Xeon).", "single points in HSE06, then DD-PBE0, with the search for lower states, in our DFT code, 7 runs (118 atoms): 15 to 24 s each on one H100.", "relaxations of the film with the guest taken out, in r²SCAN at the searches' cutoff, in our DFT code, 3 runs (117 atoms): 351 to 833 s each on 4 vCPUs (AMD EPYC 9755, Intel Xeon).", "single points in HSE06, then DD-PBE0, with the search for lower states, in our DFT code, 2 runs (118 atoms): 195 to 292 s each on 16 vCPUs (Intel Xeon)."]}